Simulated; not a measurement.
{"formula": "CaFeOS", "space_group": "P6_3mc", "property": "band gap and magnetic moments under pressure", "method": {"name": "r²SCAN, from cells of slightly less and more volume with the shape and atoms relaxed, at 0 K", "program": "dft", "known_error": "In our tests of r²SCAN on nine mostly stiff crystals without moments, the gap's dE/d ln V was on average 1.0 eV from the measured one and its dE/dP 7 meV per GPa, though a soft crystal's error per GPa can be many times that, and those tests say nothing of a magnet's slopes."}, "notes": ["The remaining notes are on the crystal's structure and ground state.", "r²SCAN can choose the wrong magnetic order, or give one to a crystal that really has none.", "r²SCAN puts the magnetic metals Cr, Fe and Co too low in energy beside many of their compounds, so this crystal's energy above the hull may be too high."], "caution": "The crystal's structure or ground state is in some doubt; see the notes after the results.", "values": {"gap_slope_with_pressure_meV_per_GPa": -20.8, "gap_slope_with_log_volume_eV": 1.6, "least_direct_gap_slope_with_log_volume_eV": 1.15, "log_moment_slope_with_log_volume": 0.21, "hydrostatic_bulk_modulus_GPa": 76.9}, "structure": {"cell": {"a": 3.753, "c": 11.154}, "sites": [["Ca", "2b", "1/3", "2/3", 0], ["Fe", "2a", 0, 0, 0.2342], ["O", "2a", 0, 0, 0.0678], ["S", "2b", "1/3", "2/3", 0.3164]], "relaxed_in": "r²SCAN", "starting_structure": "a measured one from the Crystallography Open Database"}, "ground_state": {"method": "r²SCAN", "program": "dft", "energy_above_hull_meV_per_atom": 44, "band_gap_eV": 0.67, "magnetic_order": "antiferromagnetic"}, "notes_on_the_results": {"notes": ["With 2% less and more volume (steps of 0.02 in ln V), and the shape and atoms relaxed, in the same magnetic order, the pressure changes by +1.60 and −1.47 GPa, which is a bulk modulus of 76.9 GPa. Each 1% of volume changes a by 0.29% and c by 0.43%.", "The r²SCAN gap changes by −33 meV when squeezed and by +31 meV when stretched, so dE/d ln V is 1.60 eV and dE/dP is −20.8 meV per GPa.", "The least direct gap changes by −23 meV when squeezed and by +23 meV when stretched, so its dE/d ln V is 1.15 eV and its dE/dP is −14.9 meV per GPa.", "The integral of the spin density's size, which is 0.94 μB per atom, changes by −0.44% when squeezed and by +0.40% when stretched, so d ln m/d ln V is 0.21.", "The remaining notes are on the crystal's structure and ground state.", "In its magnetic order, a distortion shifts atoms by up to 0.08 Å, which is averaged out in the structure that is given.", "Without a U, the gap in r²SCAN of a compound with moments on an open d shell can be several times too narrow."]}, "run_times": {"this_property": ["r²SCAN relaxation in a fixed cell, 6 runs (16 atoms, 150 k-points, spin-polarised): from 15 s (1 step) to 97 s (5 steps) on 16 vCPUs, summing to 4.2 min.", "r²SCAN single point with band energies, 3 runs (16 atoms, 150 k-points, bands at 39 k-points, spin-polarised): 24 to 29 s each on 16 vCPUs (AMD EPYC), summing to 79 s.", "Together these used 88 vCPU-minutes."]}}